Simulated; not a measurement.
{"what": "Modifying a surface, as before an etch: O replaced by S, on bare amorphous HfO₂", "coverage": "9 exchanges in the cell, which is 7.5 per nm²", "series": "The coverage changes, through 1, 3, 6, 9 and 12 in the cell.", "method": "Plane-wave PAW DFT in our DFT code, with a smooth cutoff centred on 570 eV, a Γ-centred 2×2 mesh, a dipole correction, and Gaussian smearing of 0.02 eV, extrapolated to zero. Slabs and gases were relaxed in r²SCAN+rVV10. RPBE, rev-vdW-DF2 and HSE06 are single points on the r²SCAN+rVV10 structures and lattice, and of those only rev-vdW-DF2 has dispersion. The cell keeps the untreated lattice, so a modified layer can be strained. Energies have no zero-point, thermal or spin–orbit terms, and none is a barrier. Each slab's energy had a search for lower electronic states, spin-polarised ones included (a lighter one in HSE06). Each gas is the lowest of a few shapes, in each functional's own lowest spin, which needn't be the measured ground state.", "starting_surface": "Hf₂₈H₆O₅₉, over 119.5 Å². The slab was cut from a glass that the learned potential PET-MAD-S 1.6 quenched from the melt, and that r²SCAN+rVV10 relaxed to zero stress. Its lower part is held, and carries three split water molecules. That potential placed the water, and annealed the slab, and r²SCAN+rVV10 then chose among several forms. This is one patch of 1.2 nm² of one glass, whose sites differ from each other and from other patches'.", "search": "Basin hopping with short anneals, on the learned potentials PET-MAD-XS and PET-MAD-S (1.6), which have no spin, tried 9,951 structures, with the added atoms on the surface, in its bonds and beneath it. From the lowest, 200 more were tried on another learned potential. The surface's own atoms could move, but none was added or lost beyond the exchange, which fixes only the net composition. A structure didn't count if a molecule had come off, if two like added atoms had bonded, if one lay among the held atoms, or if it stood over 6 Å above the starting top. DFT calculated 16 of them and relaxed 12, with PET-MAD-S choosing the optimiser's steps. The lowest in this cell needn't be the real surface's form, nor one that it can reach.", "known_errors": "This surface's values haven't been checked against measurements. On elemental metals, r²SCAN+rVV10 overbound 14 measured adatoms by a mean 12% of their bonds (0.41 eV), and RPBE erred by 5%. Against nine measured enthalpies of reactions among main-group gases, the bare electronic energies were off by a mean 2% (0.16 eV) in r²SCAN+rVV10, 8% in RPBE, 5% in rev-vdW-DF2 and 2% in HSE06. Against four of tungsten's fluorides, which also lack spin–orbit coupling, r²SCAN+rVV10 overbound by a mean 7% (0.9 eV). Removal energies haven't been checked against measurements, and aren't etch rates. They can jump by several eV between coverages, with how well the hole heals. Of about 1,600 whose remaining atoms another calculation also reached, a fifth were over 10% lower with the rest in its lowest known form. RPBE's removal energies can be far below the others'. In one test each on Si, TiN and HfO₂, relaxing the slabs in RPBE at its own volume raised them by 1, 5 and 19% (up to 0.65 eV), which closed under a fifth of that difference. A second search, twice as hard and from another seed, ended over 0.05 eV a cell above or below the first in 3 of 78 plain overlayers, and in 33 of 76 rebuilt layers. Those 33 differed by a median 3% of the mean reaction energy (0.04 eV), and four by over 10%. On the same structures and one k-point, VASP differed from our DFT code by a mean 0.7% in both 173 reaction energies (0.01 eV) and 100 removal energies (0.03 eV). Lower structures can still have been missed. A rebuilt layer's shift of levels depends on the structure that its search ended in, which all the methods share. In 76 such layers a second search moved it by a mean 22% (0.24 eV) in r²SCAN+rVV10, and by up to 2 eV, with a change of sign. It moved 78 plain overlayers' shifts by a mean 4%, and seven of those by 0.05 to 0.5 eV.", "doubts": ["Some of these results are doubtful; see the notes after them."], "lowest_structure_in_r²SCAN+rVV10": "Back bonds broken in the cell, besides those of the atoms that were exchanged: 3. Added atoms that lie beneath a neighbour: 2. Atoms other than H, N, O, S and halogens that lie over 1.2 Å from the starting places that they best match: 1 Hf (up to 2.0 Å; 1 lifted by over 1.5 Å, and at most 1.6). New bonds among the surface's own atoms: 2 Hf–O.", "reaction_energies_eV (negative is downhill)": [{"reaction": "O(surface) + H₂S(g) → S(surface) + H₂O(g)", "mean_from_the_starting_surface": {"r²SCAN+rVV10": 0.39, "RPBE": 0.43, "rev-vdW-DF2": 0.39, "HSE06": 0.33}, "methods_on_its_sign": "they agree", "mean_from_6_to_9_in_the_cell": {"r²SCAN+rVV10": 0.87, "RPBE": 0.84, "rev-vdW-DF2": 0.81, "HSE06": 0.82}}, {"reaction": "O(surface) + 1/2 S₂(g) → S(surface) + 1/2 O₂(g)", "mean_from_the_starting_surface": {"r²SCAN+rVV10": 2.05, "RPBE": 2.03, "rev-vdW-DF2": 2.05, "HSE06": 2.01}, "methods_on_its_sign": "they agree"}], "the_modified_layer": {"about": "All in r²SCAN+rVV10, as means over each group. For the surface's own atoms, two numbers are the values before and after the modification. Bonds are judged by distance. A back bond joins two of the starting surface's atoms, other than H and terminal groups, and counts as broken once it's 25% longer or another atom has gone into it. ICOHP (more negative for a stronger covalent bond, and not a bond energy) and the bond order ICOBI come from our DFT code's own, still provisional projection, and compare only between bonds of the same elements. Bader's charges are left out where their basins are in doubt. Löwdin's depend on the projection, and show only trends.", "added_atoms": [{"atoms": "4 S, bonded to 2 Hf", "height_over_those_Å": 1.38, "Bader_charge_e": -1.11, "Löwdin_charge_e": -0.44, "S–Hf": {"length_Å": 2.419, "range_Å": [2.37, 2.5], "ICOHP_eV": -5.36, "ICOBI": 1.0}}, {"atoms": "3 S, bonded to 3 Hf", "height_over_those_Å": 1.36, "Bader_charge_e": -1.16, "Löwdin_charge_e": -0.44, "S–Hf": {"length_Å": 2.582, "range_Å": [2.44, 2.75], "ICOHP_eV": -3.82, "ICOBI": 0.65}}, {"atoms": "1 S, bonded to 3 Hf, with at least one of those over 0.6 Å above it", "height_over_those_Å": 0.49, "Bader_charge_e": -1.16, "Löwdin_charge_e": -0.46, "S–Hf": {"length_Å": 2.609, "range_Å": [2.45, 2.76], "ICOHP_eV": -3.61, "ICOBI": 0.64}}, {"atoms": "1 S, bonded to 4 Hf, with at least one of those over 0.6 Å above it", "height_over_those_Å": -0.34, "Bader_charge_e": -1.24, "Löwdin_charge_e": -0.42, "S–Hf": {"length_Å": 2.591, "range_Å": [2.51, 2.76], "ICOHP_eV": -3.24, "ICOBI": 0.48}}], "lowest_and_highest_added_atom_over_the_starting_top_Å": [-3.05, 1.41], "mean_distance_to_the_nearest_like_added_atom_Å": {"S": 3.45}, "the_surface's_atoms": [{"atoms": "5 Hf, bonded to 1 S of the added atoms", "rise_Å": 0.0, "Bader_charge_e": [2.68, 2.61], "change_of_Löwdin_charge_e": -0.1, "back_bonds_an_atom": {"before": 5.8, "kept": 4.8, "lost_in_the_exchange": 1.0, "new": {"O": 0.2}}, "kept_back_bonds": {"to": "O", "length_Å": [2.105, 2.109], "ICOHP_eV": [-4.88, -4.85], "ICOBI": [0.597, 0.598]}}, {"atoms": "4 Hf, bonded to 2 S of the added atoms", "rise_Å": -0.02, "Bader_charge_e": [2.67, 2.54], "change_of_Löwdin_charge_e": -0.23, "back_bonds_an_atom": {"before": 6.0, "kept": 3.8, "lost_in_the_exchange": 2.2, "new": {"O": 0.2}}, "kept_back_bonds": {"to": "O", "length_Å": [2.133, 2.086], "ICOHP_eV": [-4.61, -4.96], "ICOBI": [0.563, 0.61]}}, {"atoms": "1 Hf, bonded to 3 S of the added atoms", "rise_Å": -0.23, "Bader_charge_e": [2.71, 2.46], "change_of_Löwdin_charge_e": -0.39, "back_bonds_an_atom": {"before": 7.0, "kept": 3.0, "lost_in_the_exchange": 4.0}, "kept_back_bonds": {"to": "O", "length_Å": [2.244, 2.077], "ICOHP_eV": [-3.59, -4.99], "ICOBI": [0.44, 0.616]}}, {"atoms": "1 lifted Hf, bonded to 3 S of the added atoms", "rise_Å": 1.59, "Bader_charge_e": [2.67, 2.24], "change_of_Löwdin_charge_e": -0.44, "back_bonds_an_atom": {"before": 6.0, "kept": 1.0, "broken": 3.0, "lost_in_the_exchange": 2.0}, "kept_back_bonds": {"to": "O", "length_Å": [2.05, 1.955], "ICOHP_eV": [-5.8, -6.59], "ICOBI": [0.741, 0.904]}}, {"atoms": "1 Hf, bonded to 5 S of the added atoms", "rise_Å": 1.12, "Bader_charge_e": [2.67, 2.3], "change_of_Löwdin_charge_e": -0.61, "back_bonds_an_atom": {"before": 5.0, "kept": 1.0, "lost_in_the_exchange": 4.0}, "kept_back_bonds": {"to": "O", "length_Å": [2.057, 2.131], "ICOHP_eV": [-5.88, -4.14], "ICOBI": [0.739, 0.501]}}], "broken_back_bonds_in_the_cell": 3}, "levels_eV": {"about": "The edges are the highest filled and lowest empty levels on the mesh, from the vacuum over the top face. The whole slab's are often states of its untreated back, so the upper half's take only levels with a third or more of their weight above about the starting slab's middle, and can jump by 1 eV or more as a level crosses that share. They are a thin slab's, which may be surface states, and aren't the bulk's ionisation energy or electron affinity.", "edges": {"r²SCAN+rVV10": {"before": {"whole_slab": [-7.07, -2.8], "upper_half": [-7.07, -2.8]}, "after": {"whole_slab": [-7.06, -4.18], "upper_half": [-7.06, -4.18]}}, "HSE06": {"before": {"whole_slab": [-7.76, -2.43], "upper_half": [-7.76, -2.43]}, "after": {"whole_slab": [-7.46, -3.88], "upper_half": [-7.46, -3.88]}}}, "rise_of_the_vacuum_level_over_the_held_atoms'_potential": {"r²SCAN+rVV10": 1.1, "RPBE": 1.11, "rev-vdW-DF2": 0.97, "HSE06": 1.12}}, "other_structures": {"others_that_r²SCAN+rVV10_relaxed_to_within_0.01_to_0.2_eV_a_cell": 4, "some_with_other_sites_or_bonds (which needn't be the next lowest)": [{"r²SCAN+rVV10_energy_above_this_one_eV_a_cell": 0.01, "added_atoms": "5 S bonded to 3 Hf; 3 S bonded to 2 Hf; 1 S bonded to 3 Hf, with at least one of those over 0.6 Å above it. Broken bonds of the surface's own: 3. New ones: 4."}, {"r²SCAN+rVV10_energy_above_this_one_eV_a_cell": 0.54, "added_atoms": "5 S bonded to 3 Hf; 3 S bonded to 2 Hf; 1 S bonded to 4 Hf. Broken bonds of the surface's own: 0."}]}, "structure": {"about": "Relaxed in r²SCAN+rVV10, in Cartesian Å, and without its 38 deepest atoms.", "cell": [[11.045, 0.0, 0.0], [-0.301, 10.819, 0.0], [0.0, 0.0, 31.0]], "added": ["S 3.12 6.74 14.55", "S 4.04 2.87 14.01", "S 6.60 6.06 13.38", "S 6.02 10.75 13.11", "S 0.50 4.80 12.83", "S 0.77 8.96 12.67", "S 1.64 1.22 11.95", "S 3.75 8.10 10.91", "S 0.92 6.83 10.09"], "others": ["Hf 4.40 5.13 13.39", "Hf 1.99 6.87 12.41", "Hf 4.87 1.64 12.00", "O 3.24 5.25 11.81", "O 9.46 6.83 11.53", "O 9.49 10.58 11.32", "Hf 7.50 6.61 11.24", "Hf 7.81 0.27 11.23", "Hf 2.06 3.55 11.18", "O 6.51 2.06 11.03", "O 7.88 8.70 10.87", "Hf 10.04 8.67 10.79", "O 8.27 4.74 10.75", "O 3.91 2.98 10.70", "Hf 10.24 5.05 10.70", "Hf 2.31 10.07 10.68", "O 4.31 0.34 10.56", "O 0.08 3.18 10.26", "O 8.85 1.85 10.26", "Hf 10.73 1.12 10.03", "O 0.44 9.94 9.78", "O 5.81 4.44 9.57", "O 6.64 10.48 9.57", "Hf 7.42 3.22 9.57", "O 6.74 6.90 9.41", "O 2.10 4.11 9.19", "O 9.41 8.11 8.80", "Hf 4.06 3.96 8.80", "Hf 7.35 8.72 8.76", "Hf 5.18 0.32 8.66", "O 10.30 5.05 8.66", "O 2.79 10.11 8.60", "O 1.04 1.50 8.44", "O 4.16 6.14 8.31", "O 10.00 0.21 8.26", "O 6.85 1.81 8.20", "Hf 3.39 7.98 8.18", "O 5.19 9.05 8.17", "O 4.28 2.08 8.06", "O 7.73 4.50 7.96", "Hf 0.52 3.44 7.92", "Hf -0.15 6.86 7.83", "Hf 0.73 10.25 7.70", "Hf 6.21 5.76 7.69", "O 1.47 8.17 7.66", "O 9.74 2.81 7.22"]}, "notes_on_the_results": {"doubts": ["An added atom is bonded to a held one, so the slab is thin for this layer."]}, "run_times": ["r²SCAN+rVV10 relaxation of the starting surface in our DFT code, with other functionals' single points (93 atoms): 1,091 s on 16 vCPUs (AMD EPYC).", "r²SCAN+rVV10 relaxations of a gas in our DFT code, with other functionals' single points, 4 runs (2 to 3 atoms): 143 to 800 s each on 8 vCPUs (AMD EPYC).", "relaxations with the treatment undone, on the learned potential PET-MAD-S (1.6): 273 s on 16 vCPUs (AMD EPYC).", "HSE06 single points in our DFT code, from r²SCAN+rVV10's states (93 atoms): 49 s on one H200.", "basin hopping on the learned potentials PET-MAD-XS and PET-MAD-S (1.6), 2 runs (93 atoms): 1,736 to 2,702 s each on 16 vCPUs (AMD EPYC).", "random changes to structures, with no calculation: 6 s on 4 vCPUs (Intel Xeon).", "relaxations with a learned potential, and not DFT (93 atoms): 21 s on one shared H100.", "r²SCAN+rVV10 relaxations of a coverage's candidates in our DFT code, with other functionals' single points (93 atoms): 7,472 s on 16 vCPUs (AMD EPYC 9755).", "HSE06 single points in our DFT code, from r²SCAN+rVV10's states (93 atoms): 2,873 s on 32 vCPUs (AMD EPYC 9755)."]}